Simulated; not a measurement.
{"material": "Fe₃Ga on SiGe(110)", "family": "metallic compounds on silicon and germanium", "design": {"semiconductor": "SiGe", "face": "(110)", "contact": "Fe3Ga"}, "method": "Our DFT code. The contact is strained by up to 7% to fit the semiconductor's face, in up to eight orientations. For each, the learned potential PET-MAD searches where the two crystals end and how their outer atoms lie. Cells are ranked by its interface energy plus its energy for straining 1 nm of the contact. The lowest four, of those within 0.4 J/m² of the lowest, are relaxed in r²SCAN with PAW at 480 eV. Each alternates semiconductor and contact, with no vacuum and two interfaces, which are searched separately. Unless the face is polar, its barrier is the mean of the two. The electrostatic potential in the semiconductor's middle places the bulk's HSE06 band edges against r²SCAN's Fermi level, and the result is the mean over the cells. A cell's k-mesh is shifted to leave out the zone's centre and its other high-symmetry points, so that r²SCAN's narrow gap holds the Fermi level back less. VASP supplied the edges' small steps from the k-mesh to the true extrema, and the valence edge's rise by spin–orbit coupling.", "check_against_measurements": {"summary": "This method failed its comparison with measurements on such contacts. Against published barriers of 12 compound contacts on Si and Ge, half of them sputtered nitrides and most with one reading, it was 0.30 eV off (root mean square). The difference between two contacts was 0.36 eV off, which is worse than the 0.26 eV of predicting none, and had the right sign in only 7 of 18 pairs that differ by 0.2 eV or more. Three of the nitrides, including the worst miss, had an amorphous layer at the interface, which the calculation lacks, but it fails without them too. SiGe and interface energies are unchecked. So these values are this method's, and aren't known to be a real contact's.", "properties": {}}, "no_result": "1 of its 1 cells gave no result, as their electrons didn't reach self-consistency, their distances or energies were impossible, or their runs were lost.", "run_times": ["structure search with the learned potential PET-MAD, 3 runs (170 to 210 atoms): 1,092 to 1,243 s each on 16 vCPUs (AMD EPYC).", "r²SCAN relaxation in our DFT code (170 atoms): 10,349 s on 16 vCPUs (AMD EPYC).", "a step, with no result: 27,476 s on 60 vCPUs (Intel Xeon)."]}